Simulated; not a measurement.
{"formula": "Pd3In7", "space_group": "Im-3m", "property": "lattice thermal conductivity", "of": {"temperature_K": 600}, "method": {"name": "the phonons' Boltzmann equation with three-phonon, four-phonon and isotope scattering but none by electrons, and wave-like tunnelling between branches, on forces from r²SCAN", "program": "The DFT code, phono3py 4.13 and FourPhonon 1.3, with our own scripts for the force constants", "known_error": "In our tests near 300 K, some in PBEsol, crystals that were too anharmonic for this method or had imaginary modes came out at 0.3 to 4 times the measured value."}, "notes": ["In r²SCAN the crystal has no gap, or one of under 0.1 eV. Heat that electrons carry, which is most of a good metal's, is left out, and so is their scattering of phonons. In our test, InAs, InSb and black phosphorus, whose calculated gaps are under 0.1 eV, came within 13% of their measured conductivities. Cu, TiC and θ-TaN came within 15% of the lattice's part in published calculations that have that scattering, but W was 4 times as high. Al was about 2 to 3.5 times as high as published even without it.", "The supercells' electrons are smeared by 0.2 eV, which weakens any anomaly that comes from the Fermi surface.", "Wavevectors q are in the reciprocal axes of the conventional cell."], "caution": "Some of these results are doubtful; see the notes after them.", "values": {"conductivity_W_per_m_K": null}, "structure": {"cell": {"a": 9.503}, "sites": [["Pd", "12e", 0.3483, 0, 0], ["In", "12d", 0.25, 0, 0.5], ["In", "16f", 0.1618, 0.1618, 0.1618]], "relaxed_in": "r²SCAN", "starting_structure": "a calculated one from the Materials Project"}, "ground_state": {"method": "r²SCAN", "program": "dft", "energy_above_hull_meV_per_atom": 0, "magnetic_order": "none"}, "notes_on_the_results": {"notes": ["The conductivity isn't settled at 600 K, since in displacements as large as thermal motion's the cubic forces are 33.4% of the harmonic ones, and we trust this perturbation theory only up to 30%. The fitted force constants give no imaginary phonon.", "The solution itself came to 0.99 W/(m K), as a mean over directions. That and the figures below may be far off, and count as no values. In our tests, crystals that were too anharmonic mostly came out at 0.4 to 0.9 times their measured conductivities, but CuI at 4 times. The force constants were fitted to the forces in 34 randomly displaced supercells, without the long-range forces of Born charges, which need a gap.", "The heat capacity is 1.92 MJ/(m³ K). In displacements as large as classical thermal motion's, the cubic forces are 33% of the harmonic ones. The strongest bonds set that figure, which says little of a loosely held atom. Over all the modes, most of which carry little heat, the phonons' widths are on average 7.9% of their frequencies. Four-phonon collisions make 13% of the scattering of those that carry the heat.", "Half of the heat is carried by phonons below 28 cm⁻¹, and nine tenths below 77, in a spectrum that reaches 201. Half is carried by free paths of over 20 nm, in modes that hold 0.38% of the heat capacity. Half is carried by phonons that are faster than 1.9 km/s, and half by those that live longer than 11 ps. These medians follow whichever modes still carry the heat, so more scattering can raise them.", "By frequency, 27% of the heat is carried below 20 cm⁻¹, and from there, in steps of 10 cm⁻¹, the shares are 30, 11, 12, 5, 3, 3, 3 and 1%, with 5% above 100. By branch, counted from the lowest at each wavevector, the first 6 carry 26, 27, 22, 6, 0 and 0%, and the other 54 together 19%.", "These are the 8 modes with the largest shares of the heat on this mesh of 343 wavevectors, each with its number of equivalent wavevectors, its frequency, speed and lifetime, and their joint share: branch 3 at q = (1/7, 1/7, 0), ×12, 28 cm⁻¹, 3.8 km/s, 16 ps, 18.4%; branch 1 at q = (1/7, 1/7, 0), ×12, 14 cm⁻¹, 1.9 km/s, 40 ps, 11.7%; branch 2 at q = (1/7, 1/7, 0), ×12, 16 cm⁻¹, 2.2 km/s, 30 ps, 11.6%; branch 4 at q = (2/7, 1/7, 1/7), ×24, 47 cm⁻¹, 3.5 km/s, 3.8 ps, 5.3%; branch 2 at q = (2/7, 1/7, 1/7), ×24, 26 cm⁻¹, 1.9 km/s, 11 ps, 4.7%; branch 1 at q = (2/7, 1/7, 1/7), ×24, 25 cm⁻¹, 1.8 km/s, 11 ps, 4.0%; branch 3 at q = (2/7, 0, 0), ×6, 40 cm⁻¹, 3.7 km/s, 7.1 ps, 3.2%; branch 2 at q = (3/7, 2/7, 1/7), ×48, 38 cm⁻¹, 1.6 km/s, 4.4 ps, 2.1%. The modes nearest Γ also stand for the longer waves that the mesh misses, so their shares, and those of the lowest frequencies, depend on the mesh.", "It would be 12% higher without four-phonon scattering, the same with one isotope of each element, and the same by relaxation times, which treat every collision as resisting the flow. Tunnelling between modes gives 23% of it, or 0.23 W/(m K), which is left out of the shares of the heat above. Tunnelling isn't calculated again for any figure in grains, with one isotope or without four-phonon scattering. Our own correction for the longest sound waves, which phono3py's mesh samples poorly, gives 16% of the conductivity. In grains of 100 nm, whose walls scatter every phonon, it is 0.79 W/(m K), or 80% as much.", "At 600 K its phonons are strongly damped. Heat then also shifts their frequencies, which is left out, and can change the value by a third or more.", "A separate calculation of its harmonic spectrum, by frozen waves, found no imaginary mode at its own wavevectors."]}, "run_times": {"this_property": ["Drawing of randomly displaced supercells: 2 s on 4 vCPUs (Intel Xeon).", "r²SCAN single point, 38 runs: from 65 s (80 atoms, 2×2×2 k-mesh) to 30 min (100 atoms, 36 k-points) on 16 vCPUs, summing to 3.1 h.", "phono3py and FourPhonon, phonon Boltzmann transport with three-phonon scattering and randomly sampled four-phonon processes, after a fit of force constants to given forces (20 atoms, 343 three-phonon q-points): 70 s on 16 vCPUs (AMD EPYC).", "Together these used 50 vCPU-hours."]}}